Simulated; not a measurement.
{"formula": "Li6BeO4", "space_group": "P6_3mc", "property": "Bader charges", "method": {"name": "r²SCAN, with Bader's analysis of the density", "program": "our DFT code", "known_error": "In our tests on over 100 crystals, our DFT code's and VASP's mean charges of an element differed by 0.01 e in the median, and by about 0.3 e at most, in perchlorates, where our DFT code's match a calculation with all the electrons."}, "notes": ["A Bader charge is not an oxidation state: in a salt it's usually smaller, and in an alloy it also counts how the atoms share the space.", "Our own script averages the atoms' charges, and gives any maximum of the density on a bond between two like atoms of a non-metal or metalloid to those atoms.", "The remaining notes are on the crystal's structure and ground state.", "The gap in r²SCAN is typically 20 to 30% too narrow, by our tests."], "values": {"mean_charges_e": {"Li": 0.88, "Be": 1.74, "O": -1.75}, "mean_basin_volumes_Å3": {"Li": 2.9, "Be": 1.3, "O": 16.2}}, "structure": {"cell": {"a": 6.282, "c": 4.886}, "sites": [["Li", "6c", 0.1431, 0.8569, 0], ["Li", "6c", 0.4619, 0.5381, 0.3312], ["Be", "2b", "1/3", "2/3", 0.7248], ["O", "2b", "1/3", "2/3", 0.059], ["O", "6c", 0.1895, 0.8105, 0.613]], "relaxed_in": "r²SCAN", "starting_structure": "a calculated one from the Alexandria database"}, "ground_state": {"method": "r²SCAN", "program": "our DFT code", "energy_above_hull_meV_per_atom": 15, "magnetic_order": "none"}, "run_times": {"this_property": ["Our DFT code, r²SCAN single point with Bader charges (22 atoms, 288 k-points): 22 s on 4 vCPUs (AMD EPYC)."]}}